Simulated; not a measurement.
{"formula": "BeBr2", "space_group": "Ibam", "property": "relaxed structure and ground state", "method": {"name": "revPBE+D3", "program": "dft", "in_general": "The crystal is relaxed with density functional theory in a plane-wave PAW code, using revPBE+D3, with spin. That is revPBE, a GGA functional, with the D3(BJ) correction for dispersion forces. DFT starts from a learned potential's guess (PET-MAD or PET-OMat) where that lies near the starting structure, and from the starting structure too where the guess goes far. A few collinear magnetic orders are tried wherever a moment survives, and the relaxation keeps the starting symmetry unless such an order lowers it. All this is at 0 K, for perfectly ordered crystals, without zero-point energy, spin–orbit coupling or a Hubbard U."}, "structure": {"cell": {"a": 5.406, "b": 10.362, "c": 5.47}, "sites": [["Be", "4a", 0, 0, 0.25], ["Br", "8j", 0.2233, 0.1169, 0]], "relaxed_in": "revPBE+D3", "starting_structure": "a measured one from the Crystallography Open Database", "before_relaxation": {"space_group": "Ibam", "cell": {"a": 5.569, "b": 10.405, "c": 5.543}, "sites": [["Be", "4a", 0, 0, 0.25], ["Br", "8j", 0.2142, 0.115, 0]]}}, "values": {"volume_Å3_per_atom": 25.54, "density_g_per_cm3": 3.66, "formation_energy_eV_per_atom": -0.914, "band_gap_eV": 5.45, "least_direct_gap_eV": 5.58, "magnetic_order": "none"}, "measured": ["Measured at an unlisted temperature: a = 5.569 Å, b = 10.405 Å and c = 5.543 Å (Zhurnal Neorganicheskoi Khimii 45, 1619, 2000; COD 1526850). The relaxed volume is 4.6% smaller. In the measured cell, the relaxed fractional coordinates put every atom within 0.06 Å of its measured place."], "notes_on_the_results": {"notes": ["Relaxed BeBr₂: space group Ibam, 6 atoms in the primitive cell, 25.54 Å³ per atom, 3.66 g/cm³", "Neighbours: Be has 4 Br at 2.19 Å [BeBr₄ tetrahedron, angles 103 to 113°]. Br has 2 Be at 2.19 Å (77° apart). The shortest Be–Be distance is 2.74 Å.", "The strongest bonds, judged by their lengths, form chains, and the shortest contact between those is Br–Br at 3.85 Å.", "Formation energy: −0.914 eV per atom, from hcp Be (space group P6_3/mmc) and solid Br₂ (space group Cmce).", "Magnetism: no moments survive from a start with parallel spins.", "Band gap (revPBE+D3): 5.45 eV, indirect, from a point near k = (0.53, 0, 0) to Γ. The least direct gap is 5.58 eV, at Γ. Here k is in the reciprocal axes of the conventional cell."]}, "run_times": {"this_calculation": ["revPBE+D3 single point (6 atoms, 72 k-points, spin-polarised): 4 s on 4 vCPUs (AMD EPYC).", "revPBE+D3 relaxation, 3 runs (6 atoms): from 4 s (72 k-points, 2 steps) to 7 s (72 k-points, 8 steps) on 4 vCPUs (AMD EPYC), summing to 16 s.", "revPBE+D3 single point with band energies, 3 runs (6 atoms, 72 k-points): from 3 s (bands at 12 k-points) to 6 s (bands at 81 k-points) on 4 vCPUs (AMD EPYC), summing to 13 s.", "s-dftd3, D3 dispersion energies at several volumes (6 atoms): 1 s on 4 vCPUs (AMD EPYC).", "Together these used 2.3 vCPU-minutes."]}}